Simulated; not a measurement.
{"formula": "Ce4SnSe3", "space_group": "I4/mmm", "property": "plasma frequency and Fermi velocity", "method": {"name": "r²SCAN+rVV10", "program": "The DFT code and BoltzTraP2 26.3.1", "known_error": "In our tests on 28 metals, its plasma frequencies missed the measured ones by 13% in the median and were mostly too high, most of all in the magnets Fe and FeSn, at 1.7 and 2.6 times the measured."}, "notes": ["BoltzTraP2 interpolated the bands from 1452 irreducible k-points. The sums over the Fermi surface are at 300 K, without spin–orbit coupling. The plasma frequency is Drude's, unscreened. All electrons are taken to have one mean free path λ, which isn't calculated. Correlations that make electrons heavier are left out.", "These are the figures of the magnetic order that is given, and can change much with that order.", "Where Ce's 4f states lie at the Fermi level, their correlation can make the real velocity and plasma frequency far lower.", "The remaining notes are on the crystal's structure and ground state.", "r²SCAN leaves the 4f electron of trivalent Ce at the Fermi level, which can make an insulator a metal. A partly filled 4f shell has several states in r²SCAN, and a calculation can end in one that is up to 0.1 eV per atom above the lowest.", "r²SCAN+rVV10 can give a metal moments that are too large, or that the real one lacks, and can choose the wrong order."], "caution": "The crystal's structure or ground state is in some doubt; see the notes after the results.", "structure": {"cell": {"a": 6.145, "c": 12.28}, "sites": [["Ce", "4c", 0, 0.5, 0], ["Ce", "4e", 0, 0, 0.2548], ["Sn", "2a", 0, 0, 0], ["Se", "2b", 0, 0, 0.5], ["Se", "4d", 0, 0.5, 0.25]], "relaxed_in": "r²SCAN+rVV10", "starting_structure": "a calculated one from the Open Quantum Materials Database"}, "values": {"plasma_frequency_eV": 2.53, "rms_fermi_velocity_1e5_m_per_s": 3.53, "resistivity_times_mean_free_path_1e-16_ohm_m2": 28.2, "lowest_plasma_frequency_eV": 1.75, "highest_plasma_frequency_eV": 2.84, "resistivity_times_mean_free_path_along_best_axis_1e-16_ohm_m2": 22.8, "resistivity_times_mean_free_path_along_worst_axis_1e-16_ohm_m2": 53.4}, "ground_state": {"method": "r²SCAN+rVV10", "program": "dft", "energy_above_hull_meV_per_atom": 0, "magnetic_order": "antiferromagnetic", "kind_of_order_is_decided_in_this_method": false}, "notes_on_the_results": {"notes": ["The plasma frequency is 2.84 eV in the ab plane and 1.75 along c, with a root mean square of 2.53. On their own k-mesh, these sums have 0.57 states per eV and atom at the Fermi level.", "The resistivity times λ is 22.8 × 10⁻¹⁶ Ω m² in the ab plane and 53.4 along c, with a harmonic mean of 28.2.", "The remaining notes are on the crystal's structure and ground state.", "The magnetic order is undecided, since the lowest states are too close to rank with confidence.", "Spin–orbit coupling takes the ground state's density of states at the Fermi level from 0.57 to 0.25 per eV per atom. So large a change may come from a sharp peak, and is then unreliable."]}, "run_times": {"this_property": ["r²SCAN+rVV10 single point with band energies, 11 runs (16 atoms, 196 k-points, spin-polarised): from 6.9 min (bands at 320 k-points) to 20 min (bands at 92 k-points) on 16 vCPUs, summing to 2.1 h.", "BoltzTraP2, band interpolation and Boltzmann transport, 5 runs (16 atoms): from 4 s (24 bands, 42 irreducible k-points) to 22 s (26 bands, 1,452 irreducible k-points) on 4 vCPUs, summing to 45 s.", "Together these used 33 vCPU-hours."]}}